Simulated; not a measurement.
{"property": "migration barrier of a dopant or an impurity", "host": "C", "host_structure": "diamond-cubic", "guest": "Cl", "defect": "interstitial Cl", "charge": -1, "unpaired_electrons": 0, "choice_of_charge": "A rough first look in r²SCAN tried the charges +1 and −1. This one was taken as the lowest of those over part of the gap. It needn't be the stable one at a given Fermi level.", "definition": "The highest point of the lowest path that was found on which the guest can travel without end in at least one direction, counted from the defect's lowest form (a form is a relaxed local minimum), at a fixed charge and spin. As for diffusion in equilibrium, the path needn't pass through that form, though a guest that starts there has to get out of it first. The guest may take a host atom's site while that atom stays beside it (within 3.3 Å for the lowest form, unless the path has a lower one, and about 4.7 Å on the way, or 0.3 Å more in the larger cell). It leaves out the energy to form the defect, and any trapping at others.", "method": "Plane-wave PAW DFT in our DFT code, on the host's r²SCAN lattice, with the supercell fixed and all atoms free. Forms were relaxed from many starts and joined by climbing-image elastic bands, in r²SCAN at 420 eV, in 128 sites with one mean-value k-point. The search then went on from its low forms and hops in 432 sites with the Γ point. In all it took 152 relaxations and 166 bands in r²SCAN. r²SCAN's barrier is from single points on the deciding structures, at 520 eV with one mean-value k-point. This spin's search had no spin polarisation, but single points showed that the saddle that is highest as a closed shell is lower once opposite spins may part. So the path's hops were relaxed again with spin polarisation and no net moment (broken symmetry), from the highest down, until the one that sets the barrier had been. Each kept its ends fixed, and began from the triplet's moments with those on one side reversed. Such a state mixes the singlet with higher spins, and the barrier has no spin projection. The HSE06 runs that are listed aren't used. A charged cell has a uniform background, and no correction, which would nearly cancel in a barrier. There is no zero-point, thermal, spin–orbit or added dispersion term.", "known_errors": "Against measured barriers of interstitials, r²SCAN missed 13 in covalent semiconductors, mostly silicon, by 0.11 eV on average (at worst 0.75 too low); 5 of H, Li and He in TiO₂, SnO₂ and In₂O₃ by 0.42 eV on average (at worst 1.15 too low); and 10 loosely measured ones, most in nitrides, by 0.43 eV on average (at worst 1.15 too low). HSE06 did about as well. None was of a halogen or in HfO₂, ZrO₂ or Al₂O₃, and a measured barrier can include trapping or be along a harder direction. The search can miss a lower form or path. A second one, with other random starts and twice the effort, moved 3 of 97 barriers by over 0.1 eV. VASP, on the same structures, came within 0.02 eV of 18 r²SCAN barriers of closed-shell defects in hosts with a gap, on average, and 0.11 at worst. None of those checks was of a broken-symmetry barrier, which needn't be nearer the truth than the closed shell's.", "doubts": ["Some of these results are doubtful; see the notes after them."], "migration_barrier_eV": {"r2SCAN": 2.38, "HSE06": null}, "r2SCAN_barrier_is_for_travel": "at least along [0 1 0], and perhaps in more directions, which were calculated only with closed shells", "why_null": {"HSE06": "HSE06 was run only as a closed shell, which in r²SCAN isn't the lowest electronic state at one or more of this path's saddles."}, "directions": null, "path": {"about": "Structures and energies here are r²SCAN's as relaxed, before the final single points, and energies count from form A. A letter stands for all of a form's copies by symmetry, and a hop may be taken either way. Up to five of the lowest forms are listed, with those on the path. Other atoms than those named may lie well off their sites. A hop with an expectation of S² was relaxed with spin polarisation, but for its ends, which keep the closed shell's structures, so that their energies are upper bounds. The forms and any other hops are closed shells. Apart from form A they may be too high for that reason, and so can't be ranked against the spin-polarised hops. Those that are likeliest to be are null. The record's other entries that were calculated only with closed shells, such as its directions, are null.", "forms": {"A": {"r2SCAN_energy_eV": 0.0, "is": "Cl 0.8 Å from a site of C. Nearest to the guest are 1 C at 1.47 Å and 2 C at 1.68 Å."}, "B": {"r2SCAN_energy_eV": 0.76, "is": "Cl 0.4 Å from a site of C, with a displaced C atom 2.4 Å from it. Nearest to the guest are 5 C at 1.89 to 1.95 Å and 1 C at 2.35 Å."}, "C": {"r2SCAN_energy_eV": null, "is": "Cl 0.5 Å from a site of C, with a displaced C atom 2.3 Å from it. Nearest to the guest are 5 C at 1.74 to 1.99 Å."}, "D": {"r2SCAN_energy_eV": null, "is": "Cl between the sites. Nearest to the guest are 6 C at 1.72 to 1.90 Å."}}, "hops": [{"hop": 1, "between": ["A", "A"], "largest_moves": "Cl by 0.9 Å", "r2SCAN_energies_along_it_eV": [0.0, 0.56, 2.42, 1.68, 0.0], "is_the_highest": true, "its_moments_or_occupations_change_on_the_way": true, "expectation_of_S_squared_at_its_saddle": 0.85}], "a_sequence_of_hops_that_repeats": [1], "at_the_highest_saddle": "Nearest to the guest are 2 C at 1.51 to 1.56 Å and 2 C at 1.89 to 2.02 Å."}, "other_spins_with_energies_over_this_lowest_form": [{"unpaired_electrons": 2, "lowest_form_eV": {"r2SCAN": 1.1}, "top_of_its_path_eV": {"r2SCAN": 2.56}}], "r2SCAN_as_relaxed_by_sites_in_the_supercell_eV": {"432": 2.42}, "structures": {"about": "The cells are the host's r²SCAN ones. The atoms are those within 4.5 Å of the guest, in Å from it, as r²SCAN relaxed them. The saddle needn't lie beside the lowest form.", "space_group": "Fd-3m (227)", "conventional_cell_ang": [[3.56, 0.0, 0.0], [0.0, 3.56, 0.0], [0.0, 0.0, 3.56]], "supercell_ang": [[0.0, 10.68, 10.68], [10.68, 0.0, 10.68], [10.68, 10.68, 0.0]], "lowest_form": ["Cl 0.00 0.00 0.00", "C -1.47 0.00 0.00", "C 0.32 -1.17 1.17", "C 0.32 1.17 -1.17", "C 1.07 -0.09 1.90", "C 1.07 -1.90 0.09", "C 1.07 1.90 -0.09", "C 1.07 0.09 -1.90", "C 1.90 0.88 0.88", "C 1.90 -0.88 -0.88", "C -1.93 0.94 0.94", "C -1.93 -0.94 -0.94", "C -0.83 1.73 1.73", "C -0.83 -1.73 -1.73", "C -0.80 -1.83 1.83", "C -0.80 1.83 -1.83", "C 2.78 0.00 0.00", "C 0.08 0.84 2.66", "C 0.08 2.66 0.84", "C 0.08 -2.66 -0.84", "C 0.08 -0.84 -2.66", "C -2.69 0.01 1.83", "C -2.69 1.83 0.01", "C -2.69 -1.83 -0.01", "C -2.69 -0.01 -1.83", "C -1.71 -0.89 2.67", "C -1.71 2.67 -0.89", "C -1.71 -2.67 0.89", "C -1.71 0.89 -2.67", "C 1.94 -0.92 2.75", "C 1.94 -2.75 0.92", "C 1.94 2.75 -0.92", "C 1.94 0.92 -2.75", "C -0.81 -0.01 3.56", "C -0.81 3.56 -0.01", "C -0.81 -3.56 0.01", "C -0.81 0.01 -3.56", "C 2.76 1.78 1.78", "C 2.76 -1.78 -1.78", "C -3.54 0.91 -0.91", "C -3.54 -0.91 0.90", "C 2.79 -1.81 1.81", "C 2.79 1.81 -1.81", "C 0.08 -2.72 2.72", "C 0.08 2.72 -2.72", "C 3.66 -0.90 0.90", "C 3.66 0.90 -0.90", "C 0.97 1.76 3.55", "C 0.97 3.55 1.76", "C 0.97 -3.55 -1.76", "C 0.97 -1.76 -3.55", "C -1.70 2.65 2.65", "C -1.70 -2.65 -2.65", "C 0.99 -1.81 3.60", "C 0.99 -3.60 1.81", "C 0.99 3.60 -1.81", "C 0.99 1.81 -3.60", "C 1.86 2.66 2.66", "C 1.86 -2.66 -2.66", "C -4.41 0.00 0.00"], "highest_saddle": ["Cl 0.00 0.00 0.00", "C -1.42 0.14 -0.47", "C 0.21 -1.35 0.75", "C 0.25 1.18 -1.45", "C 1.17 0.16 1.63", "C 1.02 1.92 -0.39", "C 1.01 -1.95 -0.30", "C 1.93 0.96 0.60", "C -1.96 0.98 0.56", "C 1.84 -0.87 -1.20", "C 0.99 0.08 -2.16", "C -0.86 1.79 1.41", "C -1.91 -0.90 -1.28", "C 0.09 0.93 2.35", "C -0.87 -1.89 1.49", "C 0.05 2.71 0.52", "C 2.75 0.03 -0.31", "C -0.85 -1.73 -2.09", "C 0.05 -2.69 -1.22", "C -0.83 1.86 -2.16", "C -1.73 -0.87 2.32", "C -2.70 0.03 1.47", "C 0.05 -0.83 -2.99", "C 1.90 -0.86 2.39", "C -2.69 -1.80 -0.34", "C -1.77 -2.69 0.56", "C -0.82 0.02 3.21", "C -2.73 1.87 -0.34", "C 1.90 -2.74 0.57", "C -1.75 2.71 -1.23", "C -2.71 0.02 -2.17", "C 1.89 2.77 -1.24", "C 2.75 -1.77 1.46", "C -1.74 0.92 -3.01", "C 0.04 -2.71 2.39", "C 2.78 1.85 1.45", "C -0.85 -3.56 -0.33", "C 1.87 0.93 -3.04", "C -3.56 -0.88 0.56", "C -0.85 3.60 -0.34", "C 3.63 -0.87 0.56", "C 0.95 -1.77 3.24", "C 0.95 1.83 3.24", "C 2.73 -1.75 -2.10", "C -3.57 0.93 -1.24", "C 2.75 1.83 -2.12", "C 3.62 0.92 -1.22", "C -1.73 2.69 2.32", "C -0.85 0.04 -3.89", "C 0.94 3.59 1.44", "C 0.96 -3.59 1.47", "C 1.84 2.71 2.34", "C 0.05 2.75 -3.05", "C 0.06 -0.87 4.11", "C 0.93 -3.55 -2.12", "C 2.77 0.02 3.27", "C 0.95 3.62 -2.13", "C -1.73 -2.64 -2.99", "C 0.94 -1.74 -3.88", "C -3.55 0.91 2.36", "C 1.83 -2.64 -3.00", "C 0.95 1.82 -3.91", "C 3.64 0.93 2.35", "C -4.43 0.03 -0.34", "C 0.05 -4.45 0.56"]}, "notes_on_the_results": {"doubts": ["The path was chosen, and its forms were relaxed, as closed shells. Only its highest hops were then relaxed with spin polarisation, so another path could be lower."]}, "warnings_in_any_run_including_those_set_aside": {"cutoff_below_recommended": "The cutoff of 420 eV is below the recommended 500 eV.", "neb_end_point": "The first end point is at least 0.185 eV higher than another geometry on the same side of the energy maximum, so the barrier from this end point is underestimated.", "lost_moment": "An atom or the cell lost its initial magnetic moment.", "changed_spin": "The magnetic moment of an atom or the cell changed by 0.1 Bohr magnetons between two SCF runs.", "neb_electronic_states": "The barrier may be based on energies from two different electronic states.", "changed_order": "The magnetic order differs from the initial order or from that of an earlier SCF run.", "excitonic_instability": "This calculation may have missed a lower-energy state that has a band gap or unpaired electrons.", "gap_may_close": "The band gap may be spurious or overestimated because this calculation uses exact exchange with too few k-points."}, "run_times": ["a first look at one charge, with several r²SCAN relaxations side by side, in our DFT code (129 atoms): 75 s on 16 vCPUs (AMD EPYC).", "a stretch of the search, which is many r²SCAN relaxations and elastic bands, in our DFT code, 8 runs (129 to 433 atoms): 1,156 to 7,257 s each on 16 vCPUs (AMD EPYC).", "r²SCAN single point, in our DFT code, 6 runs (129 atoms): 8 to 16 s each on 16 vCPUs (AMD EPYC).", "r²SCAN single point, at the higher cutoff and on the finer mesh, in our DFT code, 4 runs (433 atoms): 58 to 119 s each on 16 vCPUs (AMD EPYC).", "relaxations in r²SCAN and then in HSE06, in our DFT code, 2 runs (129 atoms): 55 to 135 s each on 16 vCPUs (AMD EPYC).", "elastic bands in r²SCAN and then in HSE06, with their ends' relaxations, in our DFT code, 2 runs (129 atoms): 224 to 1,043 s each on 16 vCPUs (AMD EPYC).", "HSE06 single point, in our DFT code, 2 runs (129 atoms): 42 to 81 s each on 16 vCPUs (AMD EPYC).", "r²SCAN single points that test a closed shell against spin-polarised states, in our DFT code (433 atoms): 216 s on 16 vCPUs (AMD EPYC).", "r²SCAN elastic band with opposite spins free to part, with its single points, in our DFT code (433 atoms): 1,856 s on 16 vCPUs (Intel Xeon).", "r²SCAN and HSE06 single points that test a closed shell against spin-polarised states, in our DFT code, 2 runs (129 atoms): 79 to 125 s each on 16 vCPUs (AMD EPYC)."]}